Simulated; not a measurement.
{"formula": "Nb3Ga2C", "space_group": "P4_132", "property": "relaxed structure and formation energy", "method": {"name": "r²SCAN", "program": "dft", "known_error": "On alloys and other crystals with few anions or none in our tests, it missed measured formation enthalpies by 0.05 eV per atom and volumes by 1.5% on average. Its competing phases and elements may have used any of our builds. Put on one zero, their energies agreed within 0.13 meV per atom in nine of ten, but about one magnetic run in fifty ended in another state."}, "notes": ["A learned potential took the relaxation's first steps, and DFT finished it. No distortion of lower symmetry was looked for, except any that an order of spins or orbitals brings, so the crystal may be unstable against one.", "The hull is built from a list of measured and predicted phases of these elements, in the same method. Most of those were relaxed by a learned potential and then loosely by DFT, which in a few left the potential's cell as it was.", "In our tests the cohesive energies of 22 transition metals missed by 0.4 eV per atom on average, and a compound carries its elements' errors in proportion.", "The states at the Fermi level are averaged over about 0.1 eV.", "The formation energy is relative to bcc Nb, α-Ga and graphite.", "Our list of phases has no other structure of this formula, so none was compared."], "structure": {"cell": {"a": 7.058}, "sites": [["Nb", "12d", 0.125, 0.2053, 0.4553], ["Ga", "8c", 0.0693, 0.0693, 0.0693], ["C", "4a", 0.375, 0.375, 0.375]], "relaxed_in": "r²SCAN", "before_relaxation": {"source": "a guess, made by putting other elements into another crystal's structure, and relaxing or resizing it with learned potentials", "space_group": "P4_132", "cell": {"a": 7.072}, "sites": [["Nb", "12d", 0.125, 0.2058, 0.4558], ["Ga", "8c", 0.0704, 0.0704, 0.0704], ["C", "4a", 0.375, 0.375, 0.375]]}}, "values": {"formation_energy_eV_per_atom": -0.515, "energy_above_hull_meV_per_atom": 30, "cohesive_energy_eV_per_atom": 5.95, "band_gap_eV": 0.0, "states_at_fermi_level_per_eV_per_atom": 0.26, "unenhanced_sommerfeld_coefficient_mJ_per_K2_per_mol_of_atoms": 0.62, "density_g_per_cm3": 8.13, "volume_Å3_per_atom": 14.65, "magnetic_order": "none", "dimensions_of_bonding": 3, "is_polar": false, "nearest_neighbours_Å": {"Nb–C": 2.21, "Ga–Ga": 2.62}, "neighbours": {"Nb": "2 C at 2.21 Å (157° apart), 6 Ga (4 at 2.92 and 2 at 3.01 Å) and 6 Nb (2 at 2.93 and 4 at 2.98 Å)", "Ga": "3 Ga at 2.62 Å and 9 Nb (6 at 2.92 and 3 at 3.01 Å)", "C": "6 Nb at 2.21 Å"}, "lowest_mixture_of_other_formulas": [{"formula": "Nb2GaC", "space_group": "P6_3/mmc", "share_of_atoms": 0.599, "formation_energy_eV_per_atom": -0.604, "structure_is_from": "the Materials Project"}, {"formula": "Nb10Ga6C", "space_group": "P-31m", "share_of_atoms": 0.287, "formation_energy_eV_per_atom": -0.494, "structure_is_by_analogy": true}, {"formula": "Nb5Ga13", "space_group": "Cmmm", "share_of_atoms": 0.114, "formation_energy_eV_per_atom": -0.363, "structure_is_from": "the Materials Project"}], "energy_above_that_mixture_meV_per_atom": 30}, "notes_on_the_results": {"notes": ["The relaxed crystal is itself among the listed phases, one built by analogy with a form of Nb₃Al₂C.", "No lower state came from starting with parallel spins."]}, "run_times": {"relaxation_and_ground_state": ["The learned potential PET-MAD, first guess at the structure, which DFT may not use (24 atoms): 8 s on 4 vCPUs (AMD EPYC).", "r²SCAN single point, 5 runs (24 atoms): from 15 s (5×5×5 k-mesh, light settings) to 32 s (5×5×5 k-mesh, spin-polarised, light settings) on 4 vCPUs (AMD EPYC), summing to 1.9 min.", "r²SCAN relaxation (24 atoms, 108 k-points, 5 steps): 12 s on 16 vCPUs (AMD EPYC).", "r²SCAN single point with band energies (24 atoms, 128 k-points, bands at 48 k-points): 21 s on 16 vCPUs (AMD EPYC).", "Together these used 17 vCPU-minutes."]}}